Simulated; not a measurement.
{"formula": "Sr7H12Cl2", "space_group": "P-6", "property": "Pockels effect", "method": {"name": "r²SCAN perturbation theory for χ⁽²⁾, the Raman tensors, the Born charges and the vibrations at Γ, in a clamped cell at 0 K and at low optical frequency", "program": "The DFT code, with our own scripts for combining those by Veithen, Gonze and Ghosez's formula", "known_error": "In our tests on ten bulk crystals with gaps over 1.5 eV in r²SCAN, a main entry was typically 16% from the measured one and 0.6 to 1.3 times it, but three or four times off against films of AlN and GaN, and other entries were rougher."}, "notes": ["r is in Voigt's notation, with x along a and z along c. Symmetry gives the entries that aren't listed, and all change sign in the inverted crystal.", "Each largest value is over all polarisations of the light and directions of the field. The field's sense, which isn't given, is the one that makes r positive, and its parts' signs follow that.", "A field E changes the refractive index n by −n³rE/2.", "The remaining notes are on the crystal's structure and ground state.", "The gap in r²SCAN is typically 20 to 30% too narrow, by our tests."], "values": {"largest_r_pm_per_V": 0.22, "largest_n3r_pm_per_V": 1.55, "largest_n3r_over_the_permittivity_along_the_field_pm_per_V": 0.17, "of_the_largest_r": {"light_polarised": "along a", "field": "at θ = 90° from z and φ = −11° from x", "electrons_part_pm_per_V": 0.17, "ions_part_pm_per_V": 0.05, "clamped_permittivity_along_the_field": 9.18, "vibrations_that_give_most": [{"frequency_cm-1": 799, "part_pm_per_V": 0.19, "kinetic_energy": "99% on H"}, {"frequency_cm-1": 563, "part_pm_per_V": -0.15, "kinetic_energy": "99% on H"}]}, "r_pm_per_V": {"r11": -0.22, "r22": -0.04}, "electrons_parts_pm_per_V": {"r11": -0.16, "r22": -0.1}, "ions_parts_pm_per_V": {"r11": -0.06, "r22": 0.05}, "refractive_indices_for_light_polarised": {"across c": 1.91, "along c": 1.887}}, "structure": {"cell": {"a": 9.962, "c": 3.933}, "sites": [["Sr", "1a", 0, 0, 0], ["Sr", "3j", 0.4123, 0.1077, 0], ["Sr", "3k", 0.1172, 0.7174, 0.5], ["H", "3j", 0.1188, 0.2766, 0], ["H", "3j", 0.4248, 0.3652, 0], ["H", "3k", 0.0489, 0.4396, 0.5], ["H", "3k", 0.2161, 0.113, 0.5], ["Cl", "1c", "1/3", "2/3", 0], ["Cl", "1f", "2/3", "1/3", 0.5]], "relaxed_in": "r²SCAN", "starting_structure": "a calculated one from the Materials Project"}, "ground_state": {"method": "r²SCAN", "program": "dft", "energy_above_hull_meV_per_atom": 0, "magnetic_order": "none"}, "notes_on_the_results": {"notes": ["The electrons' response keeps r²SCAN's own gap, which is about 4.4 eV on its k-mesh, though a mesh can miss the band edges. The cell is clamped, as above its acoustic resonances, so the part that a piezoelectric strain adds is left out.", "The product n³r is largest for about the same light and field as r.", "The ratio of n³r to the clamped permittivity along the field is largest for about the same light and field as r."]}, "run_times": {"this_property": ["r²SCAN DFPT Raman tensors and χ⁽²⁾ with their ground state (21 atoms, 16 k-points, 20-point k-mesh for the density and further k-points of its own for the field's response): 34 s on 16 vCPUs (AMD EPYC).", "r²SCAN DFPT Γ-point phonons, permittivity and Born charges with their ground state (21 atoms, 54 k-points, further k-points of its own for the field's response): 53 s on 16 vCPUs (AMD EPYC).", "Together these used 23 vCPU-minutes."]}}